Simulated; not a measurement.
{"formula": "Ba3O2S", "space_group": "P-3m1", "property": "refractive index and optical absorption", "method": {"name": "r²SCAN by independent particles, moved to HSE06's gap, without excitons, local fields, phonons or spin–orbit coupling", "program": "dft", "known_error": "In our tests on 54 crystals with direct gaps over 1.2 eV, it missed the refractive index measured below the gap by 3% on average, while Abbe numbers were about a quarter too high, and absorption near the edge was often only half the measured."}, "notes": ["The onsets share the error of HSE06's gap. In our tests on 150 semiconductors to which it gave 1 to 4 eV, HSE06 missed the measured gap by 0.3 eV on average, and was up to about 1 eV too narrow in ionic ones.", "The remaining notes are on the crystal's structure and ground state.", "The gap in r²SCAN is typically 20 to 30% too narrow, by our tests."], "structure": {"cell": {"a": 4.107, "c": 10.147}, "sites": [["Ba", "1a", 0, 0, 0], ["Ba", "2d", "1/3", "2/3", 0.3024], ["O", "2d", "1/3", "2/3", 0.8487], ["S", "1b", 0, 0, 0.5]], "relaxed_in": "r²SCAN", "starting_structure": "a calculated one from the Open Quantum Materials Database"}, "values": {"refractive_index_at_long_wavelengths": 2.03, "electronic_permittivity": 4.13, "refractive_index_at_589_nm": 2.11, "refractive_index_at_589_nm_by_polarisation": {"across c": 2.1, "along c": 2.13}, "birefringence_at_long_wavelengths": 0.028, "birefringence_at_589_nm": 0.027, "abbe_number": 17, "onset_of_direct_absorption_at_1_per_μm_eV": 3.15, "onset_above_band_gap_eV": 0.18, "onset_of_direct_absorption_at_10_per_μm_eV": 3.84, "direct_absorption_at_589_nm_per_μm": 0, "efficiency_of_an_ideal_solar_cell_0.5_μm_thick_by_direct_absorption_percent": 2.9}, "ground_state": {"method": "r²SCAN", "program": "dft", "energy_above_hull_meV_per_atom": 76, "magnetic_order": "none"}, "notes_on_the_results": {"notes": ["Every transition is moved up by 0.71 eV, which makes the least direct gap 3.14 eV, as in HSE06. The band gap in HSE06 is 2.97 eV, and without phonons nothing is absorbed between the two.", "The transition across r²SCAN's least direct gap, at M, is weak: its Kane energy 2|p|²/m is 0.71 eV, as a mean over polarisations (1.1 across c and 0.00 along c). No transition at that point up to 3.0 eV higher has a mean Kane energy of 1 eV.", "Some polarisation reaches 1 per μm at 3.14 eV, and at 3.35 eV all of them do, a spread of 0.21 eV. By axis, it is first reached at 3.14 eV across c and 3.35 eV along c.", "Up to 10 eV, the mean ε₂, smoothed by 0.1 eV, has a peak of 7.5 at 7.8 eV.", "Sunlight (AM1.5G) offers 2.1 mA/cm² above the band gap of 2.97 eV, of which a film 500 nm thick on a mirror, with no reflection at its front, absorbs 1.2 by direct transitions. With only the radiative loss of a perfect absorber with that gap, a film's efficiency would be 2.9%."]}, "run_times": {"this_property": ["HSE06 single point (6 atoms, 72 k-points): 9 s on 16 vCPUs (AMD EPYC).", "r²SCAN single point with independent-particle optics (6 atoms, 144 k-points, 67 bands, k·p interpolation between the k-points): 23 s on 4 vCPUs (AMD EPYC).", "r²SCAN single point with independent-particle optics (6 atoms, 144 k-points, 1 k-point for the optics, 27 empty bands): 8 s on 4 vCPUs (AMD EPYC).", "Together these used 4.5 vCPU-minutes."]}}